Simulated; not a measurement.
{"formula": "YInGeS4", "space_group": "P2_1", "property": "relaxed structure and formation energy", "method": {"name": "r²SCAN+rVV10", "program": "dft"}, "notes": ["The hull is built from a list of measured and predicted phases of these elements, in the same method. Most of those were relaxed by a learned potential and then loosely by DFT, which in a few left the potential's cell as it was.", "In our tests the cohesive energies of 22 transition metals missed by 0.4 eV per atom on average, and a compound carries its elements' errors in proportion.", "A label such as S1 counts that element's sites, in the structure's order.", "Our list of phases has no other structure of this formula, so none was compared.", "The gap in r²SCAN+rVV10 is typically 20 to 30% too narrow, by our tests."], "structure": {"cell": {"a": 6.434, "b": 6.637, "c": 8.433, "beta": 108.14}, "sites": [["Y", "2a", 0.2287, 0, 0.0527], ["In", "2a", 0.2756, -0.03, 0.5702], ["Ge", "2a", 0.2192, 0.5314, 0.8194], ["S", "2a", 0.0109, 0.2612, 0.7916], ["S", "2a", 0.0276, 0.275, 0.224], ["S", "2a", 0.424, 0.5431, 0.6539], ["S", "2a", 0.4347, 0.5927, 0.0781]], "relaxed_in": "r²SCAN+rVV10", "before_relaxation": {"source": "a calculated one from the Open Quantum Materials Database", "space_group": "P2_1", "cell": {"a": 6.534, "b": 6.668, "c": 8.558, "beta": 107.23}, "sites": [["Y", "2a", 0.2297, 0, 0.0532], ["In", "2a", 0.2717, 0.0137, 0.5708], ["Ge", "2a", 0.225, 0.534, 0.8226], ["S", "2a", 0.0195, 0.2617, 0.7975], ["S", "2a", 0.0234, 0.2741, 0.2209], ["S", "2a", 0.4319, 0.5411, 0.66], ["S", "2a", 0.4349, 0.6028, 0.0759]]}}, "values": {"formation_energy_eV_per_atom": -1.123, "energy_above_hull_meV_per_atom": 113, "cohesive_energy_eV_per_atom": 4.46, "band_gap_eV": 1.64, "gap_is_direct": false, "least_direct_gap_eV": 1.68, "density_g_per_cm3": 3.93, "volume_Å3_per_atom": 24.44, "magnetic_order": "none", "dimensions_of_bonding": 3, "is_polar": true, "nearest_neighbours_Å": {"Ge–S": 2.2, "Y–S": 2.78, "In–S": 3.0}, "neighbours": {"Y": "7 S at 2.78 to 2.99 Å", "In": "7 S at 3.00 to 3.50 Å [1 more S at 3.93 Å]", "Ge": "4 S (1 at 2.20, 2 at 2.21 and 1 at 2.23 Å) [GeS₄ tetrahedron, angles 101 to 115°]", "S1 and S2": "1 Ge at 2.21 Å, 2 Y at 2.81 to 2.87 Å and 2 In at 3.26 to 3.50 Å", "S3": "1 Ge at 2.20 Å, 1 Y at 2.78 Å and 2 In at 3.00 and 3.13 Å", "S4": "1 Ge at 2.23 Å, 2 Y at 2.79 and 2.99 Å and 1 In at 3.08 Å"}, "shortest_distances_of_other_pairs_Å": {"Y–Ge": 3.38, "In–Ge": 3.67}, "lowest_mixture_of_other_formulas": [{"formula": "InGeS3", "space_group": "R-3", "share_of_atoms": 0.476, "formation_energy_eV_per_atom": -0.574, "structure_is_from": "our own calculations"}, {"formula": "Y3InS6", "space_group": "Pnnm", "share_of_atoms": 0.476, "formation_energy_eV_per_atom": -2.021, "structure_is_from": "the Materials Project"}, {"formula": "Ge", "share_of_atoms": 0.048}], "energy_above_that_mixture_meV_per_atom": 113}, "notes_on_the_results": {"notes": ["DFT reaches this structure both by itself and after a learned potential has taken the relaxation's first steps. No distortion of lower symmetry was looked for, except any that an order of spins or orbitals brings, so the crystal may be unstable against one.", "Through its 7 S, Y shares faces with 2 In, edges with 2 Y and 3 Ge, and corners with 2 Y, 6 In and 1 Ge. Through its 7 S, In shares faces with 2 Y, edges with 2 In and 2 Ge, and corners with 6 Y, 2 In and 3 Ge. Through its 4 S, Ge shares edges with 3 Y and 2 In, and corners with 1 Y and 3 In.", "The formation energy is relative to hcp Y (ferromagnetic in r²SCAN+rVV10, unlike the real metal; the moments lower that metal by about 40 meV per Y atom), fcc In, diamond Ge and orthorhombic S₈.", "No moments survive from a start with parallel spins.", "The band gap is indirect, from a point near k = (0, 0.25, 0.5) to a point near k = (0.08, 0, −0.42). At their nearest, the two edges' k-points lie 0.27 Å⁻¹ apart. The least direct gap lies at the zone-boundary point k = (0, 0, 0.5). Here k is in the reciprocal axes of the conventional cell."], "on_the_method": {"known_error": "On compounds with a large volume per atom in our tests, it missed measured formation enthalpies by 0.06 eV per atom and volumes by 1.7% on average. Its competing phases and elements may have used any of our builds. Put on one zero, their energies agreed within 0.13 meV per atom in nine of ten, but about one magnetic run in fifty ended in another state."}}, "run_times": {"relaxation_and_ground_state": ["The learned potential PET-MAD, first guess at the structure, which DFT may not use (14 atoms): 15 s on 4 vCPUs (AMD EPYC).", "r²SCAN+rVV10 single point, 2 runs (14 atoms, 24 k-points, spin-polarised): 18 to 21 s each on 4 vCPUs (AMD EPYC).", "r²SCAN+rVV10 relaxation, 4 runs (14 atoms): from 8 s to 14 s (both of those: 3×3×3 k-mesh, 6 steps) on 16 vCPUs (AMD EPYC), summing to 45 s.", "r²SCAN+rVV10 single point with band energies, 2 runs (14 atoms, 30 k-points): 11 s (bands at 40 k-points) and 13 s (bands at 76 k-points) on 16 vCPUs (AMD EPYC).", "r²SCAN+rVV10 single point with band energies (14 atoms, 30 k-points, bands at 20 k-points): 18 s on 4 vCPUs (AMD EPYC).", "Together these used 23 vCPU-minutes."]}}